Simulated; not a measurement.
{"formula": "AgMn3Sn2S8", "space_group": "R3m", "property": "magnetic moments under pressure", "method": {"name": "r²SCAN, from cells of slightly less and more volume with the shape and atoms relaxed, at 0 K", "program": "dft", "known_error": "In our tests of r²SCAN on three strongly magnetic metals, the net moment's fall with pressure was within 12% of the measured one in two of them, but three times too small in YFe₂, and in 29 crystals whose d ln m/d ln V was 1 or more, another meta-GGA found no magnetic order in half, and typically differed by a factor of two in the rest."}, "notes": ["The values leave out spin–orbit coupling.", "The remaining notes are on the crystal's structure and ground state.", "Without a U, r²SCAN can turn an insulating sulfide or selenide with moments into a metal, as r²SCAN did GaV₄S₈ in our tests, though most such metals had no gap in HSE06 either.", "r²SCAN can give a metal moments that are too large, or that the real one lacks, and can choose the wrong order."], "caution": "The crystal's structure or ground state is in some doubt; see the notes after the results.", "structure": {"cell": {"a": 7.425, "c": 18.574}, "sites": [["Ag", "3a", 0, 0, 0], ["Mn", "9b", 0.1565, 0.8435, 0.2019], ["Sn", "3a", 0, 0, 0.3594], ["Sn", "3a", 0, 0, 0.7322], ["S", "3a", 0, 0, 0.1306], ["S", "3a", 0, 0, 0.5984], ["S", "9b", 0.1558, 0.8442, 0.4537], ["S", "9b", 0.1764, 0.8236, 0.9465]], "relaxed_in": "r²SCAN", "starting_structure": "a calculated one from the Alexandria database"}, "values": {"log_moment_slope_with_log_volume": 0.28, "hydrostatic_bulk_modulus_GPa": 68.5}, "ground_state": {"method": "r²SCAN", "program": "dft", "energy_above_hull_meV_per_atom": 64, "magnetic_order": "antiferromagnetic", "kind_of_order_is_decided_in_this_method": false}, "notes_on_the_results": {"notes": ["With 2% less and more volume (steps of 0.02 in ln V), and the shape and atoms relaxed, in the same magnetic order, the pressure changes by +1.43 and −1.31 GPa, which is a bulk modulus of 68.5 GPa. Each 1% of volume changes a by 0.37% and c by 0.26%.", "The integral of the spin density's size, which is 0.98 μB per atom, changes by −0.58% when squeezed and by +0.55% when stretched, so d ln m/d ln V is 0.28.", "The remaining notes are on the crystal's structure and ground state.", "The magnetic order is undecided, since the lowest states are too close to rank with confidence.", "In its magnetic order, a distortion strains the crystal by up to 0.5% and shifts atoms by up to 0.03 Å, which is averaged out in the structure that is given."]}, "run_times": {"this_property": ["r²SCAN relaxation in a fixed cell, 9 runs (28 atoms, 150 k-points, spin-polarised): from 72 s (4 steps) to 3.7 min (6 steps) on 16 vCPUs (AMD EPYC), summing to 21 min."]}}